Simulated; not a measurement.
{"formula": "ZrTiO4", "space_group": "P2/c", "property": "lattice thermal conductivity", "of": {"temperature_K": 300}, "method": {"name": "the phonons' Boltzmann equation with three-phonon, four-phonon and isotope scattering, and wave-like tunnelling between branches, on forces from r²SCAN", "program": "The DFT code, phono3py 4.13 and FourPhonon 1.3, with our own scripts for the force constants", "known_error": "In our test of r²SCAN near 300 K on 44 crystals that are bonded in three dimensions, it lay typically 13% above single crystals' measured values and 50% above polycrystals', and one in ten was off by a factor of 2."}, "notes": ["The crystal is taken as perfectly ordered, and any mixing of its elements on one kind of site, as in a solid solution, would usually lower the conductivity, and greatly if their masses differ widely.", "The conductivity is a mean over directions, for the perfect lattice as it is at 0 K, whether or not that survives to this temperature.", "The force constants were fitted to the forces in 118 randomly displaced supercells, with Born charges found by perturbation theory with r²SCAN.", "The strongest bonds set the cubic forces' share, which says little of a loosely held atom.", "The carriers' medians are weighted by the heat that each mode carries, and that of the free path needn't be the product of the other two. These medians follow whichever modes still carry the heat, so more scattering can raise them.", "Branches are counted from the lowest at each wavevector.", "The phonons' mesh has 729 wavevectors, and a listed mode's share of the heat is that of all its equivalent wavevectors together. The modes nearest Γ also stand for the longer waves that the mesh misses, so their shares, and those of the lowest frequencies, depend on the mesh.", "Tunnelling between branches is in the conductivity, and is left out of the shares of the heat and of the medians.", "The grains' walls are taken to scatter every phonon. The values by axis within one grain have the bulk crystal's tunnelling.", "An element's sites are numbered in the order in which the structure lists them.", "Wavevectors q are in the reciprocal axes of the conventional cell.", "The remaining notes are on the crystal's structure and ground state.", "In a wide-gap oxide of Ti, V, Nb, Ta, Mo or W, the gap in r²SCAN is typically 0 to 15% below the measured edge of absorption, by our tests."], "structure": {"cell": {"a": 4.901, "b": 5.186, "c": 5.047, "beta": 97.34}, "sites": [["Zr", "2e", 0, 0.237, 0.25], ["Ti", "2f", 0.5, 0.6948, 0.25], ["O", "4g", 0.239, 0.0776, 0.5915], ["O", "4g", 0.2558, 0.4355, 0.9941]], "relaxed_in": "r²SCAN", "starting_structure": "a calculated one from the Alexandria database"}, "values": {"conductivity_W_per_m_K": 6.5, "conductivity_by_axis_W_per_m_K": {"a": 7.0, "b": 4.7, "c": 7.7}, "principal_conductivities_W_per_m_K": [4.7, 6.7, 8.2], "isotopically_pure_conductivity_W_per_m_K": 6.6, "conductivity_in_100_nm_grains_W_per_m_K": 5.1, "conductivity_by_axis_within_one_100_nm_grain_W_per_m_K": {"a": 5.1, "b": 4.0, "c": 6.1}, "frequency_below_which_heat_is_carried_in_100_nm_grains_cm-1": {"50%": 128, "90%": 373}, "percent_of_heat_by_the_lowest_three_branches_in_100_nm_grains": 57, "lattice_thermal_diffusivity_mm2_per_s": 2.3, "isochoric_heat_capacity_MJ_per_m3_K": 2.88, "heat_carriers": {"median_free_path_nm": 14, "median_speed_km_per_s": 3.8, "median_lifetime_ps": 3.4, "percent_of_heat_capacity_that_carries_half_the_heat": 1.4}, "frequency_below_which_heat_is_carried_cm-1": {"50%": 99, "90%": 331}, "percent_of_heat_by_frequency_cm-1": {"0 to 50": 13, "50 to 100": 37, "100 to 150": 17, "150 to 200": 9, "200 to 250": 7, "250 to 300": 5, "300 to 350": 3, "350 to 400": 2, "400 to 450": 2, "over 450": 5}, "percent_of_heat_by_branch": {"1": 17, "2": 26, "3": 24, "4": 3, "5": 3, "6": 3, "7 to 36": 24}, "modes_that_carry_the_most_heat": [{"branch": 3, "at": "q = (1/9, 0, 0)", "equivalent_wavevectors": 2, "frequency_cm-1": 70, "speed_km_per_s": 9.0, "lifetime_ps": 25, "percent_of_heat": 5.8}, {"branch": 3, "at": "q = (0, 0, 1/9)", "equivalent_wavevectors": 2, "frequency_cm-1": 67, "speed_km_per_s": 8.9, "lifetime_ps": 19, "percent_of_heat": 4.2}, {"branch": 2, "at": "q = (1/9, 0, 1/9)", "equivalent_wavevectors": 2, "frequency_cm-1": 57, "speed_km_per_s": 4.8, "lifetime_ps": 34, "percent_of_heat": 1.8}, {"branch": 2, "at": "q = (1/9, 1/9, 1/9)", "equivalent_wavevectors": 4, "frequency_cm-1": 63, "speed_km_per_s": 4.5, "lifetime_ps": 18, "percent_of_heat": 1.5}, {"branch": 3, "at": "q = (1/9, 1/9, 0)", "equivalent_wavevectors": 4, "frequency_cm-1": 81, "speed_km_per_s": 7.7, "lifetime_ps": 5.1, "percent_of_heat": 1.4}, {"branch": 3, "at": "q = (1/9, 0, −1/9)", "equivalent_wavevectors": 2, "frequency_cm-1": 80, "speed_km_per_s": 7.6, "lifetime_ps": 9.0, "percent_of_heat": 1.4}, {"branch": 3, "at": "q = (0, 1/9, 1/9)", "equivalent_wavevectors": 4, "frequency_cm-1": 80, "speed_km_per_s": 7.8, "lifetime_ps": 4.7, "percent_of_heat": 1.3}, {"branch": 2, "at": "q = (0, 0, 1/9)", "equivalent_wavevectors": 2, "frequency_cm-1": 29, "speed_km_per_s": 3.9, "lifetime_ps": 31, "percent_of_heat": 1.3}], "heat_capacity_weighted_anharmonic_linewidth_percent_of_frequency": 2.4, "cubic_forces_at_classical_thermal_displacements_percent_of_harmonic": 13, "four_phonon_percent_of_heat_carrying_phonons_scattering": 5, "tunnelling_percent_of_conductivity": 9}, "ground_state": {"method": "r²SCAN", "program": "dft", "energy_above_hull_meV_per_atom": 5, "magnetic_order": "none"}, "notes_on_the_results": {"notes": ["The direction of the lowest principal value lies along b.", "The conductivity would be 5% higher without four-phonon scattering, and 1% lower in the relaxation-time approximation.", "Our own correction for the longest sound waves, which phono3py's mesh samples poorly, gives 12% of the conductivity.", "Tunnelling isn't calculated again for the mean values without four-phonon scattering, with one isotope of each element and in grains, but is held at 0.61 W/(m K).", "By the fitted force constants, the lowest optical mode at Γ is 143 cm⁻¹, with 80% of its kinetic energy on Zr and 11% on Ti; and the lowest mode of the waves that double the cell, at q = (0, 1/2, 0), is 91 cm⁻¹, with 63% of its kinetic energy on Zr, 23% on Ti and 14% on O (13% on O1).", "A separate calculation of its harmonic spectrum, by frozen waves, found no imaginary mode at its own wavevectors."]}, "run_times": {"this_property": ["Drawing of randomly displaced supercells: 2 s on 4 vCPUs (AMD EPYC).", "r²SCAN single point, 48 runs: from 8 s (60 atoms, 2×2×2 k-mesh) to 21 s (60 atoms, 12 k-points) on 16 vCPUs, summing to 8.6 min.", "r²SCAN single point, 74 runs: from 9 s (36 atoms, 2×2×2 k-mesh) to 49 s (60 atoms, 6 k-points) on 4 vCPUs, summing to 22 min.", "r²SCAN DFPT permittivity and Born charges with their ground state (12 atoms, 90 k-points, further k-points of its own for the field's response): 7 s on 16 vCPUs (AMD EPYC).", "phono3py and FourPhonon, phonon Boltzmann transport with three-phonon scattering and randomly sampled four-phonon processes, after a fit of force constants to given forces (12 atoms, 729 three-phonon q-points): 5.8 min on 16 vCPUs (Intel Xeon).", "Together these used 5.4 vCPU-hours."]}}